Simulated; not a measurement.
{"formula": "LaF3", "space_group": "P-3c1", "property": "a calculation that gave no result", "of": {"calculation": "a search for hops corrected by DFT", "settings": {"ion": "La", "by": "vacancy", "directions": 3}}, "method": {"name": "a search for hops corrected by DFT, for the crystal as relaxed in r²SCAN", "program": "UPET 0.3.1, and the DFT code"}, "notes": ["The remaining notes are on the crystal's structure and ground state.", "The gap of a halide in r²SCAN is typically 25 to 35% too narrow, by our tests."], "structure": {"cell": {"a": 7.184, "c": 7.35}, "sites": [["La", "6f", 0.3419, 0, 0.25], ["F", "2a", 0, 0, 0.25], ["F", "4d", "1/3", "2/3", 0.1828], ["F", "12g", 0.0562, 0.3678, 0.9187]], "relaxed_in": "r²SCAN", "starting_structure": "a measured one from the Crystallography Open Database"}, "ground_state": {"method": "r²SCAN", "program": "dft", "energy_above_hull_meV_per_atom": 0, "magnetic_order": "none"}, "notes_on_the_results": {"notes": ["No barrier is given for La by vacancies in all three directions, since one candidate hop's saddle wasn't reached or wasn't sought, and the learned potential's rough energy halfway along it, 2.79 eV in this supercell, leaves open that this hop gives a lower path, once 1.07 eV is allowed for that energy's error. The search ran in the learned potential PET-MAD, in a supercell of 72 atoms that repeats every 10.3 Å, with the crystal's lattice held. The vacancy is made by removing La³⁺, against a uniform background charge. A real vacancy may take a lower charge than that. Energies are counted from the vacancy's lowest form, and the potential's values, in the same supercell, are in brackets. Those values and all of the potential's other figures below come from structures that the potential relaxed and DFT didn't. The hops calculated in r²SCAN are one of 4.42 Å, with its saddle at 2.18 eV (1.95); one of 4.32 Å in the ac plane, at 2.25 eV (2.08). The potential's own energies, on structures that it relaxed and DFT didn't, give 2.08 eV in this supercell. Taken as they stand, DFT's give a path in all three directions at 2.25 eV. That figure is at best an upper limit, and doesn't count as a value. In the supercell the potential has 1.95 eV for the saddle that limits its own easiest path, and on the same structures, with no atom moved, a second potential, PET-OMat, has 1.88 eV."]}, "run_times": {"this_calculation": ["The learned potential PET-MAD, relaxations and nudged elastic bands for a vacancy's hops, then single points of the smaller cell in PET-OMat (71 atoms, at least 3 paths, minima and saddles relaxed again with 287 atoms): 79 min on 16 vCPUs (AMD EPYC).", "The learned potential PET-MAD, finite-difference Hessian to precondition DFT's steps, 3 runs (71 atoms): 48 to 73 s each on 4 vCPUs (AMD EPYC), summing to 2.9 min.", "r²SCAN single point, 6 runs (71 atoms, 1 k-point, charged cell): 13 to 31 s each on 4 vCPUs, summing to 1.9 min.", "Together these used 21 vCPU-hours."]}}